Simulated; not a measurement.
{"formula": "YPtCuSi2", "space_group": "I-4m2", "property": "relaxed structure and formation energy", "method": {"name": "r²SCAN", "program": "dft", "known_error": "On alloys and other crystals with few anions or none in our tests, it missed measured formation enthalpies by 0.05 eV per atom and volumes by 1.5% on average. Its competing phases and elements may have used any of our builds. Put on one zero, their energies agreed within 0.13 meV per atom in nine of ten, but about one magnetic run in fifty ended in another state."}, "notes": ["A learned potential took the relaxation's first steps, and DFT finished it. No distortion of lower symmetry was looked for, except any that an order of spins or orbitals brings, so the crystal may be unstable against one.", "The values with spin–orbit coupling rest on a further run, with no atom moved. All the others leave it out.", "The hull is built from a list of measured and predicted phases of these elements, in the same method. Most of those were relaxed by a learned potential and then loosely by DFT, which in a few left the potential's cell as it was.", "In our tests the cohesive energies of 22 transition metals missed by 0.4 eV per atom on average, and a compound carries its elements' errors in proportion.", "The states at the Fermi level are averaged over about 0.1 eV.", "The formation energy is relative to hcp Y (ferromagnetic in r²SCAN, unlike the real metal; the moments lower that metal by about 40 meV per Y atom), fcc Pt, fcc Cu and diamond Si."], "caution": "Some of these results are doubtful; see the notes after them.", "structure": {"cell": {"a": 4.043, "c": 9.998}, "sites": [["Y", "2a", 0, 0, 0], ["Pt", "2c", 0, 0.5, 0.25], ["Cu", "2d", 0, 0.5, 0.75], ["Si", "4e", 0, 0, 0.3829]], "relaxed_in": "r²SCAN", "before_relaxation": {"source": "a calculated one from the Alexandria database", "space_group": "I-4m2", "cell": {"a": 4.048, "c": 10.131}, "sites": [["Y", "2a", 0, 0, 0], ["Pt", "2c", 0, 0.5, 0.25], ["Cu", "2d", 0, 0.5, 0.75], ["Si", "4e", 0, 0, 0.3845]]}}, "values": {"formation_energy_eV_per_atom": -0.904, "energy_above_hull_meV_per_atom": 8, "cohesive_energy_eV_per_atom": 5.51, "band_gap_eV": 0.0, "states_at_fermi_level_per_eV_per_atom": 0.31, "unenhanced_sommerfeld_coefficient_mJ_per_K2_per_mol_of_atoms": 0.74, "density_g_per_cm3": 8.2, "volume_Å3_per_atom": 16.34, "magnetic_order": "none", "formation_energy_with_spin_orbit_eV_per_atom": -0.897, "band_gap_with_spin_orbit_eV": 0.0, "states_at_fermi_level_with_spin_orbit_per_eV_per_atom": 0.32, "dimensions_of_bonding": 3, "is_polar": false, "nearest_neighbours_Å": {"Si–Si": 2.34, "Cu–Si": 2.42, "Pt–Si": 2.42, "Y–Si": 3.09}, "neighbours": {"Y": "8 Si at 3.09 Å, 4 Pt at 3.21 Å and 4 Cu at 3.21 Å", "Pt": "4 Si at 2.42 Å, 4 Cu at 2.86 Å and 4 Y at 3.21 Å", "Cu": "4 Si at 2.42 Å, 4 Pt at 2.86 Å and 4 Y at 3.21 Å", "Si": "1 Si at 2.34 Å, 2 Pt at 2.42 Å, 2 Cu at 2.42 Å and 4 Y at 3.09 Å"}, "lowest_mixture_of_other_formulas": [{"formula": "Y2Pt3CuSi4", "space_group": "P-4m2", "share_of_atoms": 0.667, "formation_energy_eV_per_atom": -1.051, "structure_is_from": "Alexandria"}, {"formula": "YCu2Si2", "space_group": "I4/mmm", "share_of_atoms": 0.333, "formation_energy_eV_per_atom": -0.632, "structure_is_from": "the Materials Project"}], "energy_above_that_mixture_meV_per_atom": 8}, "notes_on_the_results": {"notes": ["Another structure of this formula, one built by analogy with a form of YIrPtSi₂, in space group P4/nmm, lies 4 meV per atom above the crystal, which counts as a tie, and has nearly the same volume.", "No lower state came from starting with parallel or opposed spins."]}, "run_times": {"relaxation_and_ground_state": ["The learned potential PET-MAD, first guess at the structure, which DFT may not use (5 atoms): 14 s on 4 vCPUs (AMD EPYC).", "r²SCAN single point, 10 runs: from 4 s (5 atoms, 400 k-points, light settings) to 26 s (10 atoms, 200 k-points, spin-polarised, light settings) on 4 vCPUs (AMD EPYC), summing to 2.0 min.", "r²SCAN single point (10 atoms, 288 k-points, spin-polarised, light settings): 12 s on 16 vCPUs (AMD EPYC).", "r²SCAN relaxation (5 atoms, 512 k-points, 5 steps): 15 s on 4 vCPUs (AMD EPYC).", "r²SCAN single point with band energies (5 atoms, 512 k-points, bands at 284 k-points): 22 s on 4 vCPUs (AMD EPYC).", "r²SCAN single point with density of states (5 atoms, 243 k-points, 1,944-point k-mesh for the density of states): 13 s on 4 vCPUs (AMD EPYC).", "r²SCAN+SOC single point with density of states (5 atoms, 243 k-points, 1,944-point k-mesh for the density of states): 14 s on 16 vCPUs (AMD EPYC).", "Together these used 19 vCPU-minutes."]}}